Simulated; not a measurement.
{"guest": "O", "face": "Al₃Sc(111)", "about": "O in place of Al, from the face inwards. That bears on whether it gathers at the face of a growing film of Al3Sc, or is buried in it. The face was cut from the crystal with a = 4.09 Å, with Al and Sc outermost.", "method": "Plane-wave PAW DFT in VASP 6.6.1, with its usual datasets at 450 eV. rev-vdW-DF2 made the structures, from the proposals of the learned potential PET-MAD. RPBE, BEEF-vdW and r²SCAN+rVV10 are single points on those, with all lengths scaled to each one's own lattice. The face is an ideal one, in a small cell with no other defect, and energies are electronic unless they say otherwise. The slab is Al54Sc18, 12.0 Å thick with its lowest 24 atoms held, in a cell of 0.87 nm² by 25.3 Å. Its k-mesh is 2×2 shifted for structures and 4×4 shifted for energies, which are extrapolated from a Gaussian smearing of 0.2 eV, and have a dipole correction. The slab's runs have no spin, and each state was tested for a magnet from one start in rev-vdW-DF2. Against rev-vdW-DF2's, lengths are +1.1% in RPBE, +0.1% in BEEF-vdW, -0.3% in r²SCAN+rVV10. The guest is counted from H2O less H2, in the gas, and the atom that it replaces from solid Al, which needn't be in equilibrium with this compound.", "search": "One Al atom was replaced in each of 3 of its planes. At each site, PET-MAD relaxed 32 starts up to 1.5 Å off the site, and DFT the lowest one or two that stayed within 2.4 Å of it and left the other atoms on theirs. Any structure in which whole planes of the film had slid was set aside, even if lower, since these values are for the unfaulted film. The guest may be lower between the atoms, on top of the face, or where a neighbour has filled the site, none of which is sought here, and nor is any barrier.", "known_errors": ["Our check against measurements, mostly quoted ones, had only lone atoms in pure metals, with no halogen and only two on a lattice site. It added the interstitials' zero-point energies. For the deepest H's energy against the enthalpy of solution in the bulk, in 14 cases (H), rev-vdW-DF2 was off by a mean 0.11 eV (24% of their mean size), and by 21% in the changes between them, which met our mark. The first figure is 42% in RPBE, 52% in BEEF-vdW and 23% in r²SCAN+rVV10. For the face's state against the deepest, beside the enthalpy of segregation, in 15 cases (C, S, Si and H), rev-vdW-DF2 was off by a mean 0.29 eV (23% of their mean size), and by 56% in the changes between them, which missed our mark. The first figure is 25% in RPBE, 25% in BEEF-vdW and 30% in r²SCAN+rVV10. Those on a lattice site were off by 0.70 eV (50%) and 0.75 eV (79%), against measurements that we had marked beforehand as weak.", "In random samples, the differences between a case's states and tops moved by a mean 0.01 eV (1% of their mean size) and at most 0.10 eV, in 174 cases, with two more k-points each way in rev-vdW-DF2. Lone atoms' formation energies then moved by a mean 0.01 eV (1% of their mean size) and at most 0.14 eV, in 171 cases. The Bader charges' grid wasn't tested.", "Our DFT code, a second code with its own datasets, differed on the energies between states and tops by a mean 0.02 eV (1% of their mean size) and at most 0.14 eV, in 122 cases, and in r²SCAN+rVV10 by a mean 0.02 eV (1% of their mean size) and at most 0.15 eV, in 122 cases. It didn't repeat the formation energies.", "On lattice sites, a larger slab moved those differences in rev-vdW-DF2 by a mean 0.11 eV (13% of their mean size) and at most 0.53 eV, in 18 cases, and the formation energies by a mean 0.09 eV (5% of their mean size) and at most 0.59 eV, in 20 cases.", "Between the atoms, a larger slab moved those differences in rev-vdW-DF2 by a mean 0.08 eV (4% of their mean size) and at most 0.37 eV, in 9 cases, and the formation energies by a mean 0.05 eV (4% of their mean size) and at most 0.20 eV, in 9 cases.", "With three times the starts, on the same potential, 1 of 119 states and 1 of 15 tops were new or over 0.05 eV lower."], "sites": [{"site_under_the_outermost_atoms_Å": 0.0, "the_guest_lies": "beside or over the vacancy, rather than in it", "formation_energy_eV": {"rev-vdW-DF2": -0.51, "RPBE": -0.11, "BEEF-vdW": -0.41, "r²SCAN+rVV10": -0.46, "range": "0.40 eV, 107% of their mean size", "signs": "agree"}, "energy_over_that_at_4.9_Å_eV": {"rev-vdW-DF2": -0.76, "RPBE": -0.91, "BEEF-vdW": -1.0, "r²SCAN+rVV10": -0.88, "range": "0.24 eV, 27% of their mean size", "signs": "agree"}, "in_rev-vdW-DF2": {"move_off_the_site_Å": 1.5, "height_over_the_clean_face's_outermost_atoms_Å": -0.11, "nearest_neighbours_Å": {"Al": [1.79], "Sc": [1.99, 2.18]}, "bader_charge_e": -1.49, "largest_move_of_a_film_atom_Å": 0.52, "it_and_its_neighbours_Å": "O 0.00 0.00 -0.11; Al -1.29 -1.20 0.17; Sc -0.96 1.73 -0.29; Sc 0.52 -0.73 -2.09"}}, {"site_under_the_outermost_atoms_Å": 2.5, "the_guest_lies": "beside or over the vacancy, rather than in it", "formation_energy_eV": {"rev-vdW-DF2": 0.09, "RPBE": 0.64, "BEEF-vdW": 0.38, "r²SCAN+rVV10": 0.23, "range": "0.55 eV, 164% of their mean size", "signs": "agree"}, "energy_over_that_at_4.9_Å_eV": {"rev-vdW-DF2": -0.15, "RPBE": -0.15, "BEEF-vdW": -0.21, "r²SCAN+rVV10": -0.19, "range": "0.06 eV, 34% of their mean size", "signs": "agree"}, "in_rev-vdW-DF2": {"move_off_the_site_Å": 1.67, "height_over_the_clean_face's_outermost_atoms_Å": -1.48, "nearest_neighbours_Å": {"Al": [1.91, 1.91], "Sc": [2.11, 2.2]}, "bader_charge_e": -1.63, "largest_move_of_a_film_atom_Å": 0.75, "it_and_its_neighbours_Å": "O 0.00 0.00 -1.48; Al -0.58 -0.08 0.35; Al -1.03 -1.37 -2.34; Sc -1.13 1.47 -2.49; Sc 1.75 1.10 -0.74"}}, {"site_under_the_outermost_atoms_Å": 4.9, "the_guest_lies": "beside or over the vacancy, rather than in it", "formation_energy_eV": {"rev-vdW-DF2": 0.25, "RPBE": 0.8, "BEEF-vdW": 0.59, "r²SCAN+rVV10": 0.42, "range": "0.55 eV, 107% of their mean size", "signs": "agree"}, "in_rev-vdW-DF2": {"move_off_the_site_Å": 2.25, "height_over_the_clean_face's_outermost_atoms_Å": -3.59, "nearest_neighbours_Å": {"Al": [1.96, 2.02, 2.04], "Sc": [2.14, 2.18]}, "bader_charge_e": -1.77, "largest_move_of_a_film_atom_Å": 0.17, "it_and_its_neighbours_Å": "O 0.00 0.00 -3.59; Al -0.83 1.35 -2.44; Al -0.73 -1.62 -2.63; Al 0.91 1.20 -4.96; Sc 1.80 -0.13 -2.45; Sc -1.70 -0.12 -4.95"}}], "doubts": ["Some of these results are doubtful; see the notes after them."], "notes_on_the_results": {"doubts": ["The state at 0.0 Å isn't the lowest that was found. A structure with one of the film's atoms moved by over 1.5 Å lies 0.35 eV lower, in rev-vdW-DF2 on the structures' mesh, and such structures weren't sought for themselves.", "The state at 2.5 Å isn't the lowest that was found. A structure with the guest over 2.4 Å from the site lies 0.86 eV lower, in rev-vdW-DF2 on the structures' mesh, and such structures weren't sought for themselves."]}, "run_times": ["a search with the learned potential PET-MAD, 4 runs (72 atoms): 64 to 99 s each on 16 vCPUs (AMD EPYC).", "rev-vdW-DF2 single point on a slab in our DFT code, 4 runs (72 atoms): 29 to 68 s each on 16 vCPUs (AMD EPYC, Intel Xeon).", "r²SCAN+rVV10 single point on a slab in our DFT code, 4 runs (72 atoms): 93 to 391 s each on 16 vCPUs (AMD EPYC, Intel Xeon)."]}